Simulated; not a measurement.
{"formula": "Ba5In2Sb", "space_group": "I4/mcm", "property": "a calculation that gave no result", "of": {"calculation": "magnetocrystalline anisotropy", "settings": {"functional": "r2SCAN", "self-consistent": false}}, "method": {"name": "magnetocrystalline anisotropy, for the crystal as relaxed in r²SCAN", "program": "dft"}, "caution": "The crystal's structure or ground state is in some doubt; see the notes after the results.", "structure": {"cell": {"a": 9.25, "c": 16.324}, "sites": [["Ba", "4c", 0, 0, 0], ["Ba", "16l", 0.1775, 0.6775, 0.1467], ["In", "8h", 0.3889, 0.8889, 0], ["Sb", "4a", 0, 0, 0.25]], "relaxed_in": "r²SCAN", "starting_structure": "a calculated one from the Alexandria database"}, "ground_state": {"method": "r²SCAN", "program": "dft", "energy_above_hull_meV_per_atom": 16, "magnetic_order": "ferromagnetic", "kind_of_order_is_decided_in_this_method": false}, "notes_on_the_results": {"notes": ["The anisotropy is not settled, since the spins' response to spin–orbit coupling could not be solved.", "The remaining notes are on the crystal's structure and ground state.", "The magnetic order is undecided, since the lowest states are too close to rank with confidence. DFT often gives a metal weak moments that the real one lacks, so this one's may not be real."]}, "run_times": {"this_calculation": ["r²SCAN single point with force-theorem magnetic anisotropy, stopped by an error (16 atoms, 75 k-points, spin-polarised): 90 s on 16 vCPUs (AMD EPYC)."]}}